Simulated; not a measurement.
{"material": "I-4 Ni₃P(110) on P6₃/mmc La(0001)", "family": "joints between two conductors", "design": {"substrate": "La", "film": "Ni3P", "fit": 1}, "method": "One abrupt interface between two stoichiometric slabs in vacuum, at 0 K, with the film strained to the substrate. Indices are on the axes of each space group's standard setting. Each crystal was relaxed beforehand in r²SCAN+rVV10 in VASP. The learned potential PET-MAD ranked its faces and endings, and with D3 chose the arrangement, and but for magnetic metals and some other magnets set the film's thinning and inner displacements and each slab's far face, which DFT holds as they are. r²SCAN+rVV10 in our DFT code (PAW, 480 eV, dipole correction) relaxed up to 6 Å on each side of the interface, and the same atoms of each slab alone, for up to three pairs of endings. The values are those of the pair with the highest work of separation less the cost of its two cuts, which is the potential's less what the bare slabs gain in DFT.", "check_against_measurements": {"summary": "The works were compared with published values for 30 pairs. The 6 pairs of solid elements, whose values rest on estimated surface energies, were 0.27 J/m² off (root mean square), but the 24 of a metal on a carbide, nitride or boride, mostly measured as liquid drops and then raised by 28% (the median by which the solid metals' calculated surface energies exceed their liquids' measured surface tensions), were 1.3 J/m² too high on average, and their differences hardly beat predicting none (1.15 against 1.26 J/m²). The work functions of 41 faces, nearly all of elements, were 0.31 eV off, and 0.11 eV too low on average. Works between other compounds, and the distance, are unchecked. About a fifth of the library was added after this comparison: most of its magnets, ordered alloys and semimetals, every crystal of over 24 atoms, and those with Pr, Nd or a noble gas.", "properties": {"work of separation": {"bar": "missed, with an error in a change of 1.18 J/m², against a bar of 0.45 and 1.44 for predicting no change", "least_change_taken_as_resolved": "1.45 J/m²"}, "contact potential": {"bar": "missed, with an error in a change of 0.41 eV, against a bar of 0.30 and 0.82 for predicting no change", "least_change_taken_as_resolved": "0.45 eV"}}}, "warnings": ["Nothing tests how far the two crystals would react in time, or whether this interface could be grown. Other faces, endings or oxygen contents can give very different values."], "caution": "Some of these results are doubtful; see the notes after them.", "substrate": {"formula": "La", "space_group": "P6_3/mmc", "lattice_lengths_A": [3.75, 3.75, 11.956], "face": "(0001)", "cells_in_the_ending": 1, "outer_planes_before_relaxing": "La, La at 3.0 Å", "bare_work_function_eV": 3.37}, "film": {"formula": "Ni3P", "space_group": "I-4", "lattice_lengths_A": [8.844, 8.844, 4.317], "face": "(110)", "cells_in_the_ending": 1, "outer_planes_before_relaxing": "Ni₂, NiP at 0.4 Å, P at 1.0 Å, Ni at 1.3 Å", "on_the_relaxed_bare_face": "each element's outermost atom lies at a depth of 0.0 Å for Ni and 0.1 Å for P", "note": "The lattice lengths are the unstrained crystal's, and the bare levels the strained film's.", "bare_work_function_eV": 4.9}, "fit": "5 cells of Ni₃P(110) on 12 of La(0001), with [1-1-5] along [1-100], in 146.2 Å² and 208 atoms; the film is strained by +4.2% and +3.9% in the plane and −3.3% along its normal", "values": {"work_of_separation_J_per_m2": 2.96, "shortest_distance_across_A": 2.49, "contact_potential_eV": 1.53}, "standard_errors": {}, "definitions": {"work_of_separation_J_per_m2": "The energy to part the interface into two relaxed slabs, with the film still strained.", "shortest_distance_across_A": "The shortest distance between an atom of the substrate and one of the film.", "contact_potential_eV": "The film's work function less the substrate's, on the bare faces that join."}, "search": ["the learned potential PET-MAD, with D3's dispersion, relaxed 32 placings, and has a work of separation of 2.94 J/m² for this one", "La ends, before relaxing and in one cell of its face, in La, La at 3.0 Å", "Ni₃P ends, before relaxing and in one cell of its face, in Ni₂, NiP at 0.4 Å, P at 1.0 Å, Ni at 1.3 Å"], "other_endings": [], "bonding": "shortest distance across 2.49 Å (Ni–La, the film's atom first); contacts within 1.17 times their covalent radii and 0.7 Å of both atoms' shortest: Ni–La 21.2 per nm² at 2.49–3.36 Å, P–La 11.6 per nm² at 2.93–3.34 Å", "structure": {"cell_A": [[0.0, 12.991, 0.0], [-11.251, -6.496, 0.0], [0.0, 0.0, 34.56]], "symbols": "La La La La La La La La La La La La La La La La La La La La La La La La La La La La La La La La La La La La La La La La La La La La La La La La Ni Ni P Ni P Ni Ni Ni Ni Ni Ni P Ni P Ni Ni Ni Ni P Ni P Ni Ni Ni Ni Ni Ni P Ni P Ni Ni Ni Ni P Ni P Ni Ni Ni Ni Ni Ni P Ni P Ni Ni Ni Ni P Ni P Ni Ni Ni Ni Ni Ni P Ni P Ni Ni Ni Ni P Ni P Ni Ni Ni Ni Ni Ni P Ni P Ni Ni Ni Ni P Ni P Ni Ni Ni Ni Ni Ni P Ni P Ni Ni Ni Ni P Ni P Ni Ni Ni Ni Ni Ni P Ni P Ni Ni Ni Ni P Ni P Ni Ni Ni Ni Ni Ni P Ni P Ni Ni Ni Ni P Ni P Ni Ni Ni Ni Ni Ni P Ni P Ni Ni Ni Ni P Ni P Ni Ni Ni Ni Ni Ni P Ni P Ni Ni", "substrate_atoms": 48, "positions_from_the_learned_potential_A": [[-9.37, -1.09, 6.7], [-9.36, -3.26, 9.47], [-7.39, -4.15, 12.41], [-10.37, -5.63, 15.65], [-5.62, -1.09, 6.7], [-5.61, 9.73, 9.47], [-3.55, 8.71, 12.47], [-6.82, 7.15, 15.05], [-7.5, 2.16, 6.7], [-7.49, -0.01, 9.47], [-5.49, -0.99, 12.37], [-8.38, -2.52, 15.09], [-9.37, 5.41, 6.7], [-9.36, 3.24, 9.47], [-7.49, 2.19, 12.53], [-10.24, 0.48, 15.64], [-3.75, 2.16, 6.7], [-3.74, -0.01, 9.47], [-1.69, 11.96, 12.47], [-4.28, 10.04, 15.38], [-5.62, 5.41, 6.7], [-5.61, 3.24, 9.47], [-3.61, 2.17, 12.49], [-6.13, 0.13, 15.68], [-7.5, 8.65, 6.7], [-7.49, 6.48, 9.47], [-5.52, 5.48, 12.35], [-8.12, 3.64, 15.66], [-11.25, -4.34, 6.7], [-11.24, 6.48, 9.47], [-9.28, 5.45, 12.4], [-0.46, 10.41, 15.38], [-1.87, 5.41, 6.7], [-1.86, 3.24, 9.47], [-11.06, -4.29, 12.45], [-2.73, 0.53, 14.99], [-3.75, 8.65, 6.7], [-3.74, 6.48, 9.47], [-1.76, 5.43, 12.54], [-4.81, 3.8, 14.95], [-11.25, 2.16, 6.7], [-11.24, -0.01, 9.47], [-9.25, -0.94, 12.5], [-1.19, 3.95, 15.44], [-1.87, 11.9, 6.7], [-1.86, 9.73, 9.47], [-11.06, 2.29, 12.4], [-2.86, 7.06, 15.27], [-4.97, 6.79, 27.86], [-3.29, 8.96, 27.85], [-5.46, 9.02, 27.74], [-0.64, 9.17, 27.66], [-0.03, 6.93, 27.42], [-2.25, 7.02, 26.98], [-4.4, 5.55, 25.92], [-4.37, 8.11, 25.84], [-2.24, 9.42, 25.6], [-0.01, 8.08, 25.47], [-2.41, 6.77, 24.57], [-5.7, 8.62, 24.24], [-4.93, 6.53, 23.71], [-0.35, 6.74, 23.74], [-3.59, 8.65, 23.43], [-0.94, 9.07, 23.35], [-5.82, 8.85, 22.06], [-1.9, 7.04, 22.09], [-4.11, 7.19, 21.71], [-10.63, 0.59, 21.7], [-0.81, 8.9, 21.11], [-3.07, 8.95, 20.83], [-5.5, 7.5, 20.0], [-3.28, 6.19, 19.92], [-1.09, 7.27, 19.77], [-1.03, 10.05, 19.23], [-3.85, 8.74, 18.52], [-4.58, 6.69, 18.12], [-6.18, 8.53, 17.63], [-2.05, 9.14, 17.44], [-2.38, 6.84, 17.74], [-0.19, 8.03, 17.71], [-0.47, 11.99, 27.86], [-10.04, -5.33, 27.85], [-0.96, 1.23, 27.74], [-7.39, 7.87, 27.66], [-6.78, 5.63, 27.42], [-9.0, 5.72, 26.98], [-11.15, 4.25, 25.92], [-11.12, -6.18, 25.84], [-8.99, -4.87, 25.6], [-6.76, 6.78, 25.47], [-9.16, 5.47, 24.57], [-1.2, 0.82, 24.24], [-0.43, 11.73, 23.71], [-7.1, 5.44, 23.74], [-10.34, -5.64, 23.43], [-7.69, 7.78, 23.35], [-1.3, 1.03, 22.06], [-8.65, 5.73, 22.06], [-10.86, 5.88, 21.68], [-6.13, 5.78, 21.73], [-7.55, 7.52, 21.22], [-9.81, -5.28, 20.95], [-0.99, -0.28, 19.95], [-9.96, 4.96, 19.85], [-7.78, 6.1, 19.6], [-7.74, -4.2, 19.56], [-10.24, -5.58, 18.63], [-0.01, 11.98, 18.07], [-1.55, 0.86, 17.7], [-8.09, 7.4, 17.83], [-9.1, 5.57, 17.36], [-6.44, 5.76, 17.39], [-7.22, -2.3, 27.86], [-5.54, -0.14, 27.85], [-7.71, -0.07, 27.74], [-2.89, 0.07, 27.66], [-2.28, 10.83, 27.42], [-4.5, -2.07, 26.98], [-6.65, -3.55, 25.92], [-6.62, -0.98, 25.84], [-4.49, 0.33, 25.6], [-2.26, -1.02, 25.47], [-4.66, -2.32, 24.57], [-7.95, -0.47, 24.24], [-7.18, -2.57, 23.71], [-2.6, 10.64, 23.74], [-5.84, -0.44, 23.43], [-3.19, -0.02, 23.35], [-8.06, -0.24, 22.07], [-4.13, -2.08, 22.06], [-6.36, -1.91, 21.71], [-1.6, 10.96, 21.68], [-3.04, -0.26, 21.18], [-5.29, -0.12, 20.93], [-7.75, -1.56, 20.0], [-5.52, -2.87, 19.9], [-3.28, -1.74, 19.66], [-3.28, 1.03, 19.5], [-5.87, -0.24, 18.63], [-6.79, -2.31, 18.09], [-8.25, -0.68, 17.68], [-3.78, -0.13, 17.74], [-4.66, -2.13, 17.68], [-2.11, 11.45, 17.45], [-2.72, 2.89, 27.86], [-1.04, 5.06, 27.85], [-3.21, 5.13, 27.74], [-9.64, -1.23, 27.66], [-9.04, -3.46, 27.42], [-11.25, -3.37, 26.98], [-2.15, 1.65, 25.92], [-2.12, 4.21, 25.84], [-11.24, -0.97, 25.6], [-9.01, -2.32, 25.47], [-0.16, 2.87, 24.57], [-3.45, 4.72, 24.24], [-2.68, 2.63, 23.71], [-9.35, -3.65, 23.74], [-1.34, 4.75, 23.43], [-9.94, -1.32, 23.35], [-3.57, 4.94, 22.07], [-10.89, -3.32, 22.06], [-1.84, 3.27, 21.72], [-8.41, -3.25, 21.74], [-9.81, -1.45, 21.11], [-0.84, 5.06, 20.86], [-3.19, 3.63, 20.01], [-0.93, 2.32, 19.91], [-10.01, -2.96, 19.61], [-10.18, -0.25, 19.22], [-1.11, 4.95, 18.42], [-2.17, 2.97, 18.17], [-3.7, 4.62, 17.66], [-10.25, -1.78, 17.59], [-0.03, 2.8, 17.6], [-8.69, -3.46, 17.5], [-9.47, 1.59, 27.86], [-7.79, 3.76, 27.85], [-9.96, 3.83, 27.74], [-5.14, 3.97, 27.66], [-4.53, 1.74, 27.42], [-6.75, 1.83, 26.98], [-8.9, 0.35, 25.92], [-8.87, 2.91, 25.84], [-6.74, 4.23, 25.6], [-4.51, 2.88, 25.47], [-6.91, 1.57, 24.57], [-10.2, 3.42, 24.24], [-9.43, 1.33, 23.71], [-4.85, 1.55, 23.74], [-8.09, 3.45, 23.43], [-5.44, 3.88, 23.35], [-10.31, 3.67, 22.06], [-6.4, 1.83, 22.06], [-8.62, 1.99, 21.71], [-3.88, 1.91, 21.74], [-5.3, 3.63, 21.19], [-7.57, 3.78, 20.95], [-10.02, 2.35, 20.0], [-7.77, 1.04, 19.88], [-5.54, 2.2, 19.57], [-5.48, 4.88, 19.47], [-7.84, 3.75, 18.61], [-9.09, 1.55, 18.16], [-10.13, 3.49, 17.77], [-5.79, 3.52, 17.74], [-6.98, 1.66, 17.58], [-4.06, 2.09, 17.38]], "relaxed_positions_A": [[-9.37, -1.09, 6.7], [-9.36, -3.26, 9.47], [-7.34, -3.97, 12.49], [-10.26, -5.6, 15.8], [-5.62, -1.09, 6.7], [-5.61, 9.73, 9.47], [-3.5, 8.72, 12.42], [-6.67, 7.26, 15.18], [-7.5, 2.16, 6.7], [-7.49, -0.01, 9.47], [-5.38, -0.98, 12.5], [-8.27, -2.38, 15.2], [-9.37, 5.41, 6.7], [-9.36, 3.24, 9.47], [-7.46, 2.15, 12.65], [-10.22, 0.55, 15.78], [-3.75, 2.16, 6.7], [-3.74, -0.01, 9.47], [-1.67, 12.04, 12.54], [-4.13, 10.14, 15.45], [-5.62, 5.41, 6.7], [-5.61, 3.24, 9.47], [-3.48, 2.29, 12.29], [-6.06, 0.22, 15.8], [-7.5, 8.65, 6.7], [-7.49, 6.48, 9.47], [-5.47, 5.71, 12.34], [-8.08, 3.64, 15.85], [-11.25, -4.34, 6.7], [-11.24, 6.48, 9.47], [-9.19, 5.46, 12.49], [-0.37, 10.51, 15.39], [-1.87, 5.41, 6.7], [-1.86, 3.24, 9.47], [-11.04, -4.23, 12.48], [-2.55, 0.67, 15.16], [-3.75, 8.65, 6.7], [-3.74, 6.48, 9.47], [-1.72, 5.54, 12.61], [-4.79, 3.86, 15.05], [-11.25, 2.16, 6.7], [-11.24, -0.01, 9.47], [-9.22, -0.78, 12.47], [-1.1, 4.03, 15.63], [-1.87, 11.9, 6.7], [-1.86, 9.73, 9.47], [-11.04, 2.34, 12.46], [-2.76, 7.09, 15.31], [-4.95, 6.78, 27.99], [-3.28, 8.95, 27.98], [-5.45, 9.02, 27.87], [-0.63, 9.16, 27.79], [-0.02, 6.93, 27.55], [-2.23, 7.02, 27.12], [-4.39, 5.54, 26.05], [-4.36, 8.1, 25.98], [-2.23, 9.42, 25.73], [0.0, 8.07, 25.6], [-2.4, 6.76, 24.7], [-5.69, 8.61, 24.38], [-4.91, 6.52, 23.84], [-0.33, 6.74, 23.87], [-3.57, 8.64, 23.56], [-0.93, 9.07, 23.48], [-5.79, 8.84, 22.19], [-1.88, 7.05, 22.22], [-4.09, 7.16, 21.83], [-10.6, 0.58, 21.82], [-0.81, 8.91, 21.24], [-3.1, 8.94, 20.95], [-5.44, 7.52, 20.1], [-3.22, 6.19, 20.03], [-1.06, 7.27, 19.91], [-1.07, 10.02, 19.35], [-3.71, 8.76, 18.6], [-4.5, 6.74, 18.21], [-6.1, 8.57, 17.76], [-1.93, 9.11, 17.44], [-2.31, 6.83, 17.82], [-0.12, 7.98, 17.88], [-0.45, 11.98, 27.99], [-10.03, -5.34, 27.98], [-0.95, 1.22, 27.87], [-7.38, 7.86, 27.79], [-6.77, 5.63, 27.55], [-8.98, 5.72, 27.12], [-11.14, 4.24, 26.05], [-11.11, -6.19, 25.98], [-8.98, -4.87, 25.73], [-6.75, 6.77, 25.6], [-9.15, 5.46, 24.7], [-1.19, 0.82, 24.38], [-0.41, 11.72, 23.84], [-7.08, 5.44, 23.87], [-10.33, -5.65, 23.56], [-7.68, 7.77, 23.48], [-1.29, 1.03, 22.19], [-8.62, 5.74, 22.19], [-10.84, 5.87, 21.82], [-6.11, 5.81, 21.85], [-7.54, 7.56, 21.34], [-9.81, -5.28, 21.09], [-0.95, -0.3, 20.1], [-9.91, 4.96, 19.98], [-7.74, 6.12, 19.74], [-7.72, -4.18, 19.65], [-10.16, -5.56, 18.78], [0.02, 11.99, 18.22], [-1.45, 0.8, 17.81], [-8.01, 7.41, 17.94], [-9.04, 5.56, 17.55], [-6.38, 5.8, 17.52], [-7.2, -2.31, 27.99], [-5.53, -0.14, 27.98], [-7.7, -0.08, 27.87], [-2.88, 0.07, 27.79], [-2.27, 10.82, 27.55], [-4.48, -2.08, 27.12], [-6.64, -3.55, 26.05], [-6.61, -0.99, 25.98], [-4.48, 0.32, 25.73], [-2.25, -1.02, 25.6], [-4.65, -2.33, 24.7], [-7.94, -0.48, 24.38], [-7.16, -2.57, 23.84], [-2.58, 10.63, 23.87], [-5.82, -0.45, 23.56], [-3.18, -0.03, 23.48], [-8.04, -0.23, 22.2], [-4.1, -2.07, 22.18], [-6.33, -1.92, 21.84], [-1.59, 10.96, 21.8], [-3.04, -0.22, 21.3], [-5.31, -0.11, 21.07], [-7.7, -1.54, 20.14], [-5.46, -2.88, 20.03], [-3.28, -1.67, 19.76], [-3.25, 1.03, 19.58], [-5.78, -0.25, 18.75], [-6.76, -2.29, 18.23], [-8.18, -0.63, 17.82], [-3.72, -0.15, 17.79], [-4.65, -2.17, 17.78], [-2.06, 11.4, 17.6], [-2.7, 2.89, 27.99], [-1.03, 5.05, 27.98], [-3.2, 5.12, 27.87], [-9.63, -1.23, 27.79], [-9.02, -3.47, 27.55], [-11.23, -3.38, 27.12], [-2.14, 1.64, 26.05], [-2.11, 4.21, 25.98], [-11.23, -0.98, 25.73], [-9.0, -2.32, 25.6], [-0.15, 2.86, 24.7], [-3.44, 4.72, 24.38], [-2.66, 2.62, 23.84], [-9.33, -3.66, 23.87], [-1.32, 4.75, 23.56], [-9.93, -1.33, 23.48], [-3.55, 4.95, 22.2], [-10.86, -3.32, 22.18], [-1.82, 3.25, 21.85], [-8.38, -3.24, 21.86], [-9.8, -1.45, 21.24], [-0.85, 5.05, 21.02], [-3.16, 3.63, 20.14], [-0.88, 2.32, 20.05], [-9.96, -2.93, 19.71], [-10.12, -0.25, 19.34], [-1.06, 4.92, 18.6], [-2.15, 2.94, 18.3], [-3.66, 4.63, 17.8], [-10.2, -1.76, 17.69], [0.01, 2.78, 17.74], [-8.67, -3.48, 17.56], [-9.45, 1.59, 27.99], [-7.78, 3.75, 27.98], [-9.95, 3.82, 27.87], [-5.13, 3.96, 27.79], [-4.52, 1.73, 27.55], [-6.73, 1.82, 27.12], [-8.89, 0.34, 26.05], [-8.86, 2.91, 25.98], [-6.73, 4.22, 25.73], [-4.5, 2.87, 25.6], [-6.9, 1.57, 24.7], [-10.19, 3.42, 24.38], [-9.41, 1.33, 23.84], [-4.83, 1.54, 23.87], [-8.08, 3.45, 23.56], [-5.43, 3.87, 23.48], [-10.3, 3.68, 22.19], [-6.37, 1.84, 22.19], [-8.6, 1.98, 21.84], [-3.86, 1.9, 21.85], [-5.29, 3.66, 21.32], [-7.57, 3.78, 21.09], [-9.99, 2.35, 20.14], [-7.69, 1.05, 20.03], [-5.49, 2.25, 19.71], [-5.46, 4.9, 19.59], [-7.82, 3.73, 18.76], [-9.02, 1.58, 18.31], [-10.15, 3.5, 17.86], [-5.74, 3.56, 17.86], [-6.9, 1.66, 17.74], [-4.04, 2.11, 17.49]], "largest_force_eV_per_A": 0.069}, "notes_on_the_results": {"warnings": ["The joined cell has rearranged, moving an atom of La in La by 3.1 Å, and another search could end elsewhere.", "Alone, the slab of La has rearranged, moving an atom of La by 2.1 Å, much as in the joined cell. Its bare levels are that slab's, and the work is measured against it."]}, "run_times": ["structure search with the learned potential PET-MAD and D3 (208 atoms): 662 s on 16 vCPUs (AMD EPYC).", "r²SCAN+rVV10 relaxation of a slab in our DFT code, 2 runs (160 to 208 atoms): 310 to 2,186 s each on 16 vCPUs (AMD EPYC).", "r²SCAN+rVV10 single point of a slab in our DFT code (208 atoms): 583 s on 60 vCPUs (Intel Xeon).", "r²SCAN+rVV10 relaxation of a slab in our DFT code (48 atoms): 854 s on 16 vCPUs (AMD EPYC).", "r²SCAN+rVV10 single point of a slab in our DFT code (48 atoms): 390 s on 16 vCPUs (AMD EPYC).", "r²SCAN+rVV10 single point of a slab in our DFT code (160 atoms): 417 s on 16 vCPUs (AMD EPYC)."]}